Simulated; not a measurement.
{"formula": "CaV4O10", "space_group": "Pmm2", "property": "refractive index and optical absorption", "method": {"name": "r²SCAN+U by independent particles, moved to HSE06's gap, without excitons, local fields, phonons or spin–orbit coupling", "program": "dft", "known_error": "We have no test on magnets, and in our tests on 54 other crystals with direct gaps over 1.2 eV, it missed the refractive index measured below the gap by 3% on average."}, "notes": ["HSE06 can hold up moments and open a false gap in a compound that is really a metal, as many with one d electron or a mixed valence are.", "The onsets share the error of HSE06's gap. In our tests on seven magnetic oxides of Ti or V, HSE06's gap was 0.9 to 2.2 eV wider than the measured one.", "The remaining notes are on the crystal's structure and ground state.", "r²SCAN+U can choose the wrong magnetic order, or give one to a crystal that really has none.", "A U can give moments to a compound with one d electron that really has none, as it does the metal SrVO₃, and VO₂, whose ions really pair.", "With a U, an order of the d orbitals can distort a crystal far more than it really does."], "caution": "Some of these results are doubtful; see the notes after them.", "values": {"refractive_index_at_long_wavelengths": 2.08, "electronic_permittivity": 4.35, "refractive_index_at_589_nm": 2.26, "refractive_index_at_589_nm_by_polarisation": {"along a": 2.23, "along b": 2.33, "along c": 2.2}, "birefringence_at_long_wavelengths": 0.131, "birefringence_at_589_nm": 0.13, "abbe_number": null, "onset_of_direct_absorption_at_1_per_μm_eV": 1.7, "onset_above_band_gap_eV": 0.05, "onset_of_direct_absorption_at_10_per_μm_eV": 4.17, "direct_absorption_at_589_nm_per_μm": 2.1, "efficiency_of_an_ideal_solar_cell_0.5_μm_thick_by_direct_absorption_percent": 10.6}, "structure": {"cell": {"a": 3.578, "b": 11.288, "c": 4.811}, "sites": [["Ca", "1a", 0, 0, 0], ["V", "2g", 0, 0.3491, 0.2209], ["V", "2h", 0.5, 0.1553, 0.4619], ["O", "1b", 0, 0.5, 0.3258], ["O", "1c", 0.5, 0, 0.31], ["O", "2g", 0, 0.1768, 0.3202], ["O", "2g", 0, 0.35, 0.8939], ["O", "2h", 0.5, 0.1276, 0.798], ["O", "2h", 0.5, 0.3217, 0.3333]], "relaxed_in": "r²SCAN+U (U = 1 eV on V)", "starting_structure": "a calculated one from the Alexandria database"}, "ground_state": {"method": "r²SCAN+U", "program": "dft", "energy_above_hull_meV_per_atom": 39, "magnetic_order": "antiferromagnetic"}, "notes_on_the_results": {"notes": ["Every transition is moved up by 1.34 eV, which makes the least direct gap 1.70 eV, as in HSE06. The band gap in HSE06 is 1.65 eV, and without phonons nothing is absorbed between the two.", "The transition across r²SCAN+U's least direct gap is forbidden or nearly so: its Kane energy 2|p|²/m is under 0.01 eV. No transition at that point up to 3.0 eV higher has a mean Kane energy of 1 eV.", "Some polarisation reaches 1 per μm at 1.70 eV, but from 2.31 to 3.28 eV none does, and only at 3.50 eV do they all. By axis, it is first reached at 2.09 eV along a, 1.70 eV along b and 3.43 eV along c. In between, the strongest absorption falls back to 0.01 per μm, at 2.74 eV.", "Up to 9 eV, the mean ε₂, smoothed, has 5 peaks, of which the lowest in energy and the most prominent are 0.34 at 2.2 eV, 3.0 at 4.3 eV, 5.1 at 6.0 eV and 6.5 at 7.8 eV.", "Light of 589 nm lies above the direct gap, so the index there is the real part of a complex one, which we haven't tested and which can change fast with the wavelength. The mean index rises by 0.0348 from 656 to 486 nm, for an Abbe number of 35.8, which doesn't count, since the crystal absorbs at or near those wavelengths.", "Sunlight (AM1.5G) offers 23.9 mA/cm² above the band gap of 1.65 eV, of which a film 500 nm thick on a mirror, with no reflection at its front, absorbs 8.7. With only the radiative loss of a perfect absorber with that gap, a film's efficiency would be 10.6%. That is as uncertain as the absorption near the edge.", "The shift exceeds the gap that it corrects, so the strength of the absorption near the edge is uncertain. Where that absorption is strong, the index is uncertain too, even at long wavelengths. In a magnet one shift for all transitions is crude, and those within an ion's own shell, which colour many such crystals, are missing.", "A weaker band lies below the main absorption, and the onset at 1 per μm may be either's.", "The remaining notes are on the crystal's structure and ground state.", "The crystal's relaxation began in space group Amm2 with 15 atoms in the primitive cell, and didn't keep that symmetry.", "Learned potentials relaxed some other structures of this formula and put them higher, and DFT didn't calculate them, so one may still be lower."]}, "run_times": {"this_property": ["HSE06 single point with band energies (30 atoms, 18 k-points, bands at 8 k-points, spin-polarised): 2.5 min on 16 vCPUs (AMD EPYC).", "r²SCAN+U single point with independent-particle optics, 2 runs (30 atoms, 96 k-points, spin-polarised): 2.4 min (1 k-point for the optics, 85 empty bands) and 45 min (136 empty bands) on 16 vCPUs (AMD EPYC).", "Together these used 13 vCPU-hours."]}}